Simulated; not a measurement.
{"formula": "MoZn5", "space_group": "Cmmm", "property": "electric field gradients and quadrupole couplings", "method": {"name": "r²SCAN", "program": "dft", "known_error": "In our tests on 74 crystals, 83 quadrupole couplings of various elements lay typically 10% from the measured ones, and within 25% four times in five, though small ones can be far off."}, "notes": ["The gradients are for atoms at rest. Vzz is the tensor's principal value of largest size. A coupling is the size of eQVzz/h, for the isotope's tabulated quadrupole moment Q (Stone, IAEA, INDC(NDS)-0833, 2021). A site's number counts its element's sites in the structure's order."], "caution": "Some of these results are doubtful; see the notes after them.", "structure": {"cell": {"a": 3.791, "b": 11.47, "c": 3.876}, "sites": [["Mo", "2a", 0, 0, 0], ["Zn", "2c", 0.5, 0, 0.5], ["Zn", "4i", 0, 0.3279, 0], ["Zn", "4j", 0, 0.1649, 0.5]], "relaxed_in": "r²SCAN", "starting_structure": "a calculated one from the Alexandria database"}, "values": {"sites": {"Mo": {"Vzz_1e21_V_per_m2": -1.28, "asymmetry": 0.41, "isotope": "95Mo", "quadrupole_coupling_size_MHz": 0.682, "highest_NQR_line_MHz": 0.198}, "Zn1": {"Vzz_1e21_V_per_m2": 6.78, "asymmetry": 0.12, "Vzz_axis": "along b", "isotope": "67Zn", "quadrupole_coupling_size_MHz": 20.0, "highest_NQR_line_MHz": 5.98}, "Zn2": {"Vzz_1e21_V_per_m2": 2.11, "asymmetry": 0.96, "Vzz_axis": "along c", "isotope": "67Zn", "quadrupole_coupling_size_MHz": 6.23, "highest_NQR_line_MHz": 1.66}, "Zn3": {"Vzz_1e21_V_per_m2": 4.17, "asymmetry": 0.03, "Vzz_axis": "along a", "isotope": "67Zn", "quadrupole_coupling_size_MHz": 12.3, "highest_NQR_line_MHz": 3.69}}}, "ground_state": {"method": "r²SCAN", "program": "dft", "energy_above_hull_meV_per_atom": 54, "magnetic_order": "none"}, "notes_on_the_results": {"notes": ["At Mo, a coarser mesh of k-points may change the gradient by up to a quarter, or by 0.04 × 10²¹ V/m² where it is small.", "Where the asymmetry is near 1, Vzz's sign and axis say little."]}, "run_times": {"this_property": ["r²SCAN single point with electric field gradients (6 atoms, 4,500 k-points): 16 s on 16 vCPUs (AMD EPYC).", "r²SCAN single point with electric field gradients (6 atoms, 2,112 k-points): 29 s on 4 vCPUs (AMD EPYC).", "Together these used 6.2 vCPU-minutes."]}}